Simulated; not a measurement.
{"formula": "La(CO3)F", "space_group": "P-62m", "property": "surface energy and band edges", "of": {"face": "(3 0 -3 1)", "terminations": ["O (out of CO4), with CO2 (out of CO4) at 0.96 Å, La2F2 (out of La3F3) at 1.51 Å and CO4 at 2.03 Å beneath it as cut", "LaF (out of La3F3), with 2 O (out of CO4) at 0.47 Å, CO at 0.96 Å, CO3 (out of CO4) at 1.38 Å and La3F3 at 1.93 Å beneath it as cut"]}, "method": {"name": "r²SCAN on a slab", "program": "dft"}, "notes": ["The cut isn't flat, but goes round some atoms.", "The cut breaks 15.5 La–O (2.56 to 2.92 Å) and 5.2 La–F (2.37 to 2.44 Å) bonds per nm², for the two new faces together.", "The slab's two sides differ, so its energy and stress are their means, and any pair of numbers is in the order of the terminations.", "The slab is bare and stoichiometric. A learned potential (PET-OMat) chose its cut.", "The remaining notes are on the crystal's structure and ground state.", "The gap in r²SCAN is typically 20 to 30% too narrow, by our tests."], "caution": "Some of these results are doubtful; see the notes after them.", "structure": {"cell": {"a": 7.254, "c": 4.922}, "sites": [["La", "3f", 0.3271, 0, 0], ["C", "3g", 0.6015, 0, 0.5], ["O", "3g", 0.4231, 0, 0.5], ["O", "6i", 0.6853, 0, 0.2715], ["F", "1a", 0, 0, 0], ["F", "2c", "1/3", "2/3", 0]], "relaxed_in": "r²SCAN", "starting_structure": "a calculated one from the Materials Project", "slab": {"atoms": 162, "thickness_A": 17.3, "surface_cell": {"a": 7.25, "b": 16.45, "gamma": 77.3}}}, "values": {"mean_surface_energy_J_per_m2": null, "ionisation_energy_eV": null, "electron_affinity_eV": null}, "ground_state": {"method": "r²SCAN", "program": "dft", "energy_above_hull_meV_per_atom": 0, "magnetic_order": "none"}, "notes_on_the_results": {"notes": ["As cut, the slab has an electric field inside, from a polar cut or from charge that passes between its sides, and it wasn't relaxed. Another termination of this face needn't have one. Such a field tilts a slab's levels, and makes its energy depend on its thickness. So its figures are unreliable, and none is given as a value."], "on_the_method": {"known_error": "None applies, since it gives no value."}}, "run_times": {"this_property": ["The learned potential PET-OMat, first guess at the structure, which DFT may not use (18 atoms): 11 s on 4 vCPUs (AMD EPYC).", "The learned potential PET-OMat, screening and relaxations of candidate slabs, 4 runs: from 3.3 min (at most 128 atoms, 1 face) to 15 min (at most 128 atoms, 11 faces) on 16 vCPUs (AMD EPYC), summing to 32 min.", "r²SCAN relaxation in a fixed cell, 2 runs (12 k-points, cell with vacuum): 39 s (54 atoms, 7 steps) and 44 s (36 atoms, 8 steps) on 16 vCPUs (AMD EPYC).", "r²SCAN single point, 5 runs: from 15 s (18 atoms, 60 k-points) to 52 s (36 atoms, 15 k-points, cell with vacuum) on 4 vCPUs (AMD EPYC), summing to 2.3 min.", "r²SCAN single point, 7 runs: from 25 s (54 atoms, 15 k-points, cell with vacuum) to 11 min (162 atoms, 6 k-points, cell with vacuum) on 16 vCPUs (AMD EPYC), summing to 31 min.", "r²SCAN single point, 2 runs (162 atoms, 32 k-points, cell with vacuum): 10 to 13 min each on 32 vCPUs (AMD EPYC).", "r²SCAN single point with band energies (54 atoms, 15 k-points, bands at 22 k-points, cell with vacuum): 42 s on 16 vCPUs (AMD EPYC).", "r²SCAN single point with band energies, 2 runs (18 atoms, bands at 1 k-point): 8 s (45 k-points) and 9 s (36 k-points) on 4 vCPUs (AMD EPYC).", "HSE06 single point with band energies (18 atoms, 36 k-points, bands at 2 k-points): 21 s on 16 vCPUs (AMD EPYC).", "HSE06 single point (36 atoms, 6 k-points, cell with vacuum): 4.8 min on 16 vCPUs (AMD EPYC).", "Together these used 32 vCPU-hours.", "These runs were for 4 cuts of its faces together."]}}